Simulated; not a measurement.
{"formula": "SrPtCu", "space_group": "Imma", "property": "orbital make-up of the electronic states", "method": {"name": "r²SCAN, with Löwdin's projections of the states", "program": "our DFT code", "known_error": "In our tests on 61 crystals, our DFT code and VASP agreed within 0.05 eV on a centre and 1 point on a share nine times in ten, but another choice of orbitals often changes a share by 10 to 60% of itself, and typically moves a centre by 0.1 eV, or by 0.3 for an early metal's d and 0.7 for a metal's p."}, "notes": ["Our DFT code projects the states on free atoms' orbitals, made orthogonal by Löwdin's method, and our own script averages over energy, so counts and shares are approximate.", "A shell's centre is the mean energy of the middle 80% of its filled states, over all its element's atoms, and its marks are the means around their 10% and 90% points. Its count includes its share of the bonds, so a formally empty shell has one too.", "Energies are from the Fermi level, and states are counted down to −12 eV. A shell may have gaps between its marks, so its centre is a mean and needn't be a level. Weight in a distant band can pull a mark far out, and the centre too.", "Densities of states are of both spins, and are converged to about 5%, except beside narrow peaks and in dips. Those at the Fermi level are averaged over about 0.1 eV, so beside a steep edge they take in its tail.", "The empty d shell of Sr is projected on for the shares, and not for the counts.", "The d shell of Sr is wide enough to take in part of the neighbours' states, so its weight at the Fermi level can be too high.", "These states are calculated without spin–orbit coupling, which would split Pt 5d."], "caution": "Some of these results are doubtful; see the notes after them.", "values": {"filled_shells": {"Pt 5d": {"electrons_per_atom": 9.3, "centre_eV": -3.27, "lower_mark_eV": -4.7, "upper_mark_eV": -1.8}, "Cu 3d": {"electrons_per_atom": 9.8, "centre_eV": -3.01, "lower_mark_eV": -4.1, "upper_mark_eV": -2.1}}, "states_at_the_fermi_level_per_eV_per_atom": 0.24, "mean_states_per_eV_per_atom_in_ranges_from_the_fermi_level": {"−1.5 to 0 eV": 0.34, "−0.3 to 0 eV": 0.24, "0 to 0.3 eV": 0.28, "0 to 1.5 eV": 0.49}, "shares_at_the_fermi_level_percent": {"Sr 4d": 33, "Pt 5d": 14, "Cu 3d": 7, "the rest": 47}, "states_at_the_fermi_level_per_eV_per_atom_of_its_element": {"Sr 4d": 0.24, "Pt 5d": 0.099, "Cu 3d": 0.048}}, "structure": {"cell": {"a": 5.294, "b": 5.679, "c": 7.621}, "sites": [["Sr", "4e", 0, 0.25, 0.6253], ["Pt", "4a", 0, 0, 0], ["Cu", "4c", 0.25, 0.25, 0.25]], "relaxed_in": "r²SCAN", "starting_structure": "a calculated one from the Alexandria database"}, "ground_state": {"method": "r²SCAN", "program": "our DFT code", "energy_above_hull_meV_per_atom": 52, "magnetic_order": "none"}, "notes_on_the_results": {"notes": ["Within 1.5 eV of the Fermi level the density of states, per eV and atom and averaged over about 0.1 eV, is highest (0.63) at +1.25 eV. Within 1.5 eV of the Fermi level it is lowest (0.23) at −0.10 eV.", "The rest of the states lies in shells that aren't named, such as most elements' outer s, or in no orbital, as between the atoms. At the Fermi level it is so large that the named shells are a poor description. Most metals' empty p shells aren't projected on, so their neighbours' counts and shares take in part of that weight."]}, "run_times": {"this_property": ["Our DFT code, r²SCAN single point with density of states, 2 runs (6 atoms, 8×8×8 k-mesh, 15×15×15 k-mesh for the density of states): 18 to 21 s each on 16 vCPUs (AMD EPYC).", "Of these, the runs added for the analysis of the shells (methods run: r²SCAN) used 4.8 vCPU-minutes.", "Of these, the runs added for the analysis of the Fermi level (methods run: r²SCAN) used 5.6 vCPU-minutes.", "A calculation may also rest on runs that weren't added for it."]}}